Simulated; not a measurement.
{"formula": "K2AuH", "space_group": "Cmcm", "property": "electric field gradients and quadrupole couplings", "method": {"name": "r²SCAN+rVV10", "program": "dft", "known_error": "These runs use's own PAW data, which differ from the ground state's."}, "notes": ["The gradients are for atoms at rest. Vzz is the tensor's principal value of largest size. A coupling is the size of eQVzz/h, for the isotope's tabulated quadrupole moment Q (Stone, IAEA, INDC(NDS)-0833, 2021). A site's number counts its element's sites in the structure's order.", "Spin–orbit coupling is left out, which can move the gradients at and beside Au. In our tests it moved some heavy elements' by next to nothing, and Bi's in Bi₂Se₃ by over half.", "Our tests had no ²H."], "caution": "The crystal's structure or ground state is in some doubt; see the notes after the results.", "values": {"sites": {"K1": {"Vzz_1e21_V_per_m2": 0.58, "asymmetry": 0.62, "isotope": "39K", "quadrupole_coupling_size_MHz": 0.844, "highest_NQR_line_MHz": 0.449}, "K2": {"Vzz_1e21_V_per_m2": -1.61, "asymmetry": 0.24, "isotope": "39K", "quadrupole_coupling_size_MHz": 2.35, "highest_NQR_line_MHz": 1.19}, "Au": {"Vzz_1e21_V_per_m2": 19.4, "asymmetry": 0.09, "Vzz_axis": "along a", "isotope": "197Au", "quadrupole_coupling_size_MHz": 257, "highest_NQR_line_MHz": 128}, "H": {"Vzz_1e21_V_per_m2": 0.09, "asymmetry": 0.07, "isotope": "2H", "quadrupole_coupling_size_MHz": 0.0062, "highest_NQR_line_MHz": 0.0048}}}, "structure": {"cell": {"a": 4.325, "b": 23.187, "c": 4.471}, "sites": [["K", "4c", 0, 0.0763, 0.25], ["K", "4c", 0, 0.3094, 0.25], ["Au", "4c", 0, 0.4618, 0.25], ["H", "4c", 0, 0.1931, 0.25]], "relaxed_in": "r²SCAN+rVV10", "starting_structure": "a calculated one from the Alexandria database"}, "ground_state": {"method": "r²SCAN+rVV10", "program": "dft", "energy_above_hull_meV_per_atom": 41, "magnetic_order": "none"}, "notes_on_the_results": {"notes": ["By Löwdin's projections in the DFT code, Au's d orbitals hold 9.91 electrons, and dxy + dx²−y² − (dxz + dyz)/2 − dz² is −0.01, with z along the axis of Vzz. These counts move charge from anions to cations, so they compare only between sites with like neighbours, and to about 0.03 electron. A positive imbalance makes Vzz more positive, but uneven p orbitals, which aren't counted, often outweigh it.", "The gradient at Au is less sure than the known error says. Those of linear gold(I) were 11 to 38% too small, and those of square-planar gold(III) up to 1.9 mm/s off, most of all where the measured one is near zero.", "The remaining notes are on the crystal's structure and ground state.", "At its size, the gap in r²SCAN+rVV10 is typically 20 to 40% too narrow, by our tests, and can be under half the real one."]}, "run_times": {"this_property": ["r²SCAN+rVV10 single point with electric field gradients (8 atoms, 243 k-points): 20 s on 4 vCPUs (Intel Xeon).", "r²SCAN+rVV10 single point (8 atoms, 243 k-points): 31 s on 4 vCPUs (Intel Xeon).", "Together these used 3.4 vCPU-minutes."]}}